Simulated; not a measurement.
{"formula": "MgZnS2", "space_group": "R3m", "property": "Pockels effect", "method": {"name": "r²SCAN perturbation theory for χ⁽²⁾, the Raman tensors, the Born charges and the vibrations at Γ, in a clamped cell at 0 K and at low optical frequency", "program": "The DFT code, with our own scripts for combining those by Veithen, Gonze and Ghosez's formula", "known_error": "In our tests on ten bulk crystals with gaps over 1.5 eV in r²SCAN, a main entry was typically 16% from the measured one and 0.6 to 1.3 times it, but three or four times off against films of AlN and GaN, and other entries were rougher."}, "notes": ["r is in Voigt's notation, with x along a and z along c. Symmetry gives the entries that aren't listed, and all change sign in the inverted crystal.", "Each largest value is over all polarisations of the light and directions of the field. The field's sense, which isn't given, is the one that makes r positive, and its parts' signs follow that.", "A field E changes the refractive index n by −n³rE/2.", "The remaining notes are on the crystal's structure and ground state.", "The gap in r²SCAN is typically 20 to 30% too narrow, by our tests."], "structure": {"cell": {"a": 3.904, "c": 19.182}, "sites": [["Mg", "3a", 0, 0, 0], ["Zn", "3a", 0, 0, 0.4997], ["S", "3a", 0, 0, 0.378], ["S", "3a", 0, 0, 0.8721]], "relaxed_in": "r²SCAN", "starting_structure": "a calculated one from the Alexandria database"}, "values": {"largest_r_pm_per_V": 1.36, "largest_n3r_pm_per_V": 13.4, "largest_n3r_over_the_permittivity_along_the_field_pm_per_V": 1.77, "of_the_largest_r": {"light_polarised": "at θ = 77° from z and φ = −30° from x", "field": "at θ = 68° from z and φ = −30° from x", "electrons_part_pm_per_V": 1.23, "ions_part_pm_per_V": 0.13, "clamped_permittivity_along_the_field": 7.6, "vibrations_that_give_most": [{"frequency_cm-1": 364, "part_pm_per_V": -0.18, "kinetic_energy": "56% on Mg and 44% on S"}, {"frequency_cm-1": 250, "part_pm_per_V": 0.18, "kinetic_energy": "72% on S and 28% on Zn"}, {"frequency_cm-1": 78, "part_pm_per_V": 0.11, "kinetic_energy": "42% on S, 29% on Zn and 28% on Mg"}]}, "r_pm_per_V": {"r22": -1.14, "r33": 0.68, "r13": -0.58, "r51": -0.41}, "electrons_parts_pm_per_V": {"r22": -0.98, "r33": 0.71, "r13": -0.49, "r51": -0.5}, "ions_parts_pm_per_V": {"r22": -0.15, "r33": -0.03, "r13": -0.09, "r51": 0.09}, "refractive_indices_for_light_polarised": {"across c": 2.146, "along c": 2.112}}, "ground_state": {"method": "r²SCAN", "program": "dft", "energy_above_hull_meV_per_atom": 34, "magnetic_order": "none"}, "notes_on_the_results": {"notes": ["The electrons' response keeps r²SCAN's own gap, which is about 3.0 eV on its k-mesh, though a mesh can miss the band edges. The cell is clamped, as above its acoustic resonances, so the part that a piezoelectric strain adds is left out.", "The product n³r is largest for about the same light and field as r.", "The ratio of n³r to the clamped permittivity along the field is largest for about the same light and field as r."]}, "run_times": {"this_property": ["r²SCAN DFPT Raman tensors and χ⁽²⁾ with their ground state (4 atoms, 4×4×4 k-mesh, 9×9×9 k-mesh for the density and further k-points of its own for the field's response): 24 s on 16 vCPUs (Intel Xeon).", "r²SCAN DFPT Γ-point phonons, permittivity and Born charges with their ground state (4 atoms, 108 k-points, 256-point k-mesh for the density and further k-points of its own for the field's response): 33 s on 4 vCPUs (Intel Xeon).", "Together these used 8.6 vCPU-minutes."]}}